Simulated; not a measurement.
{"formula": "Ca2GeO4", "space_group": "I4/mmm", "property": "point defect", "of": {"defect": "Ca on Ge's site"}, "method": {"name": "r²SCAN supercell at one k-point, searched from several starting structures in PBEsol, corrected for its size, and set against HSE06's band edges", "program": "VASP 6.6.1, with our DFT code for the band edges and the permittivity, and pydefect 0.10.1 for the correction"}, "notes": ["Charges from 0 to −2 were calculated, in a supercell of 63 atoms whose images lie 9.8 Å apart. There, at one mean-value k-point, away from Γ, VASP relaxed twelve defect structures with PBEsol, and then, with r²SCAN, the best at each charge that the defect held. A relaxation stops, often at its first step in the second functional, once it is predicted to gain under 4 meV more in the first or 8 meV in the second, and that gain is counted. One that runs out of steps may have up to 50 meV left. The size correction (after Kumagai and Oba) uses a static permittivity of 12 to 25 by axis.", "Each charge's spin was chosen at a k-point that splits degenerate levels, and in PBEsol unless another came close there, so a higher one may be the true one. Only the nearest neighbours are listed, so longer bonds may be left out.", "The remaining notes are on the crystal's structure and ground state.", "A real form can lie above another if it is made at high pressure or temperature. DFT can also misrank two forms, as r²SCAN puts rutile above anatase, and hcp Co above bcc.", "The gap in r²SCAN is typically 20 to 30% too narrow, by our tests."], "caution": "Some of these results are doubtful; see the notes after them.", "values": {"stable_charges": null, "transition_levels": null, "formation_energy_with_fermi_level_at_valence_band_top_eV": null, "formation_energy_with_fermi_level_in_mid_gap_eV": null}, "structure": {"cell": {"a": 3.73, "c": 11.706}, "sites": [["Ca", "4e", 0, 0, 0.3543], ["Ge", "2a", 0, 0, 0], ["O", "4c", 0, 0.5, 0], ["O", "4e", 0, 0, 0.1614]], "relaxed_in": "r²SCAN", "starting_structure": "a calculated one from the Materials Project"}, "ground_state": {"method": "r²SCAN", "program": "our DFT code", "energy_above_hull_meV_per_atom": 99, "magnetic_order": "none"}, "notes_on_the_results": {"notes": ["The band edges are HSE06's, by our DFT code, 5.1 eV apart. Aligned by the mean electrostatic potential, HSE06's valence-band top lies 0.77 eV below r²SCAN's, and its conduction-band bottom 0.31 eV above r²SCAN's, whose gap is 4.01 eV with the supercell's settings. Unless it is said below, a deep level stays put while those edges move, so its depth changes by that edge's shift.", "The defect's levels aren't settled, since at a charge of −1 and −2 the whole cell rearranged. Started from the same rearrangement, the perfect supercell gains nothing that matters in PBEsol, so the rearrangement is the defect's own, and reaches too far for this cell.", "The study goes on without counting those runs of the defect, so none of the numbers below is settled. As the Fermi level rises through the gap, the defect's charge goes from 0 to −1, then −2. (0/−1) lies 0.94 eV above the valence-band top and 4.15 eV below the conduction-band bottom. (−1/−2) lies 1.56 eV above the valence-band top and 3.52 eV below the conduction-band bottom.", "At a charge of −2, it has 6 O at 2.03 to 2.17 Å, where Ge had 6 O at 1.87 Å. At a charge of −1, with one unpaired electron and 44% of the atoms' spin on one O, it has 6 O at 2.05 to 2.24 Å, where Ge had 6 O at 1.87 Å, and 2 O atoms have moved 0.8 Å off their sites. At a charge of 0, with two unpaired electrons and 70% of the atoms' spin on four O, it has 6 O at 2.06 to 2.22 Å, where Ge had 6 O at 1.87 Å, and one O atom has moved 1.0 Å off its site.", "Formation energy, not settled: 2.39 eV with the Fermi level in mid-gap (4.97 eV at the valence-band top and −2.70 eV at the conduction-band bottom), under the conditions of growth that favour the defect most, with chemical potentials, counted from the elements at 0 K, of −5.34 eV for Ca and −4.31 eV for Ge, in equilibrium with O₂ gas at 1000 K and 1 bar, solid CaO from the Materials Project and solid Ca₅Ge₃O₁₁ from the Materials Project. Under the conditions that favour it least, it costs 2.16 eV more. Where the energy is below zero, the defect would form until it had moved the Fermi level. These energies put the crystal 66 meV per atom above its competing phases of other formulas, so it is taken as level with them, which narrows the chemical potentials' range or fixes them.", "At a charge of −1 the defect can capture an electron from the conduction-band bottom, which frees 3.52 eV. Its luminescence isn't settled, since its levels aren't, so these numbers are only for information. The atoms then move, by 7.1 amu^½ Å in mass-weighted distance, and give 0.50 eV to phonons, so the emission peaks at 3.02 eV. Of that relaxation, 0.36 eV is the correction for the cell's size, mostly for the ions' polarisation beyond it. The motion and its forces are only those within the cell. By the forces that set off that motion, the phonons' mean energy is 81 meV, and so the Huang–Rhys factor is 6.1. That makes the band 0.47 eV wide at half its height in the cold, and 0.50 eV at 300 K. The two states' parabolas cross 4.6 eV up, which is the classical barrier to capture without light. Any error in HSE06's gap passes into these energies.", "At a charge of 0, −1 and −2 at least one starting structure didn't settle, or rearranged the whole cell, and is left out. No run was made at a positive charge, since the search stops where PBEsol shows no level of the defect's own for more holes, so such a state isn't ruled out. Not every starting structure settled in the search for a distortion that traps a hole at a charge of −2, so a lower state at a charge of −1 may have been missed.", "These further numbers aren't settled. States at a charge of −1 and −2 aren't counted, since the whole cell rearranged. If they are counted, then by r²SCAN's own states, at 0, −1 and −2, (0/−1) lies 0.87 eV above the valence-band top, and (−1/−2) lies 1.44 eV above the valence-band top. The formation energy in mid-gap is then 2.20 eV, under the conditions of growth that favour the defect most. At a charge of −1 the search for a trapped hole found one that is bound by 1.95 eV, but without the hole that structure relaxes in PBEsol to 0.61 eV below the counted one at −2. The distortion that traps the hole costs 1.08 eV, so that its light would peak at 2.05 eV.", "The remaining notes are on the crystal's structure and ground state.", "The crystal lies 99 meV per atom above another structure of this formula, a measured one (COD 2104154) in space group Pnma."], "on_the_method": {"known_error": "This sort of defect wasn't checked systematically, but donors' levels deeper than 0.1 eV were 0.4 eV from measured ones on average, and anion vacancies' 0.6 eV; formation energies were 0.5 eV off for Schottky and Frenkel pairs, nearly all in halides, and a like calculation of neutral oxygen vacancies was 0.8 eV off."}}, "run_times": {"this_property": ["Our DFT code, r²SCAN single point (7 atoms, 100 k-points): 5 s on 4 vCPUs (AMD EPYC).", "Our DFT code, HSE06 single point with band energies (7 atoms, 75 k-points, bands at 3 k-points): 16 s on 16 vCPUs (AMD EPYC).", "Our DFT code, r²SCAN single point with band energies (7 atoms, 243 k-points, bands at 4 k-points): 4 s on 4 vCPUs (AMD EPYC).", "Our DFT code, r²SCAN DFPT Γ-point phonons, permittivity and Born charges with their ground state (7 atoms, 100 k-points, further k-points of its own for the field's response): 20 s on 4 vCPUs (AMD EPYC).", "pydefect, finite-size charge corrections, 22 runs: 2 to 5 s each on 4 vCPUs (AMD EPYC), summing to 63 s.", "Its runs, timed or not, include those on the perfect crystal, and any on an element, but not those behind its hull of competing phases."]}}